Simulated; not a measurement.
{"formula": "BaSrGeO4", "space_group": "P2_12_12_1", "property": "large polarons", "method": {"name": "r²SCAN, by Fröhlich's model and Feynman's solution of it, from the band masses, the Born charges and the vibrations at Γ", "program": "dft", "known_error": "In our tests on six simple semiconductors and halides, the electrons' coupling lay within 20% of the value that follows from measurements in five (listed by Devreese, arXiv:cond-mat/0004497) and was half of it in CuCl (whose measured phonon we took from memory), and holes, edges of d or f bands and compounds of Pb, Bi or Po weren't tested."}, "notes": ["Masses are in electron masses, at the polar phonons' energy from each band edge, and α is the Fröhlich coupling. The model leaves out short-range forces, which can trap a carrier whatever its α.", "Here k is in the reciprocal vectors of the cell that is given.", "The remaining notes are on the crystal's structure and ground state.", "The gap in r²SCAN is typically 20 to 30% too narrow, by our tests."], "values": {"electron_frohlich_coupling": 2.68, "electron_polaron_binding_meV": 125, "electron_polaron_mass_m_e": 0.72, "hole_frohlich_coupling": 10.0, "hole_polaron_binding_meV": null, "hole_polaron_mass_m_e": null, "mean_longitudinal_polar_phonon_meV": 45}, "structure": {"cell": {"a": 5.917, "b": 7.406, "c": 10.024}, "sites": [["Ba", "4a", 0.0153, 0.0851, 0.419], ["Sr", "4a", 0.018, 0.2475, 0.7995], ["Ge", "4a", 0.0163, 0.5301, 0.4166], ["O", "4a", 0.0049, 0.4154, 0.5713], ["O", "4a", 0.0954, 0.7538, 0.4447], ["O", "4a", 0.2385, 0.4377, 0.3217], ["O", "4a", 0.2376, 0.9879, 0.169]], "relaxed_in": "r²SCAN", "starting_structure": "a guess, made by putting other elements into another crystal's structure, and relaxing or resizing it with learned potentials"}, "ground_state": {"method": "r²SCAN", "program": "dft", "energy_above_hull_meV_per_atom": 0, "magnetic_order": "none"}, "notes_on_the_results": {"notes": ["ε∞ is 3.39 and ε₀ is 15.6, and 1/ε∞ − 1/ε₀, as a mean over directions, is 0.231. The longitudinal polar modes that screen most lie between 29 and 98 meV. One mean stands for them only roughly.", "Electrons, at Γ: the conductivity mass is 0.41, and α uses ⟨√m⟩² = 0.41. Summed over the polar modes, α is 2.68, and with a mean phonon of 45 meV the length √(ħ/2mω) is 14.4 Å. The polaron is bound by 125 meV, and its mass is 0.72.", "Holes, at a point near k = (0.13, 0, 0): the conductivity mass is 5.5, and α uses ⟨√m⟩² = 5.7. Summed over the polar modes, α is 10.05, and with a mean phonon of 45 meV the length √(ħ/2mω) is 3.9 Å. The polaron is bound by 608 meV, and its mass is 830. With the band's anisotropy, the coupling adds to the polaron's mass, to first order, as α = 12.05 would in a round band. By direction and band, the masses run from about 2.8 to 14 or more, so one mass stands for them only roughly. The polaron's binding and mass count as no value, since so strongly coupled a carrier may well trap itself and hop, which a large polaron's model doesn't describe.", "Each band within 0.12 eV of an edge is calculated out to 0.4 Å⁻¹ from it, and interpolated smoothly between the calculated directions. The conductivity mass is from the carriers' mean squared speed in those bands, by Boltzmann's weights. Their kT is set to two fifths of the phonons' energy, so that a parabolic band's current would be carried at that energy.", "For the coupling and the range of masses, a band is taken as a parabola in each direction, which understates α and the polaron's mass where it flattens further out. Where it doesn't reach the phonons' energy, the parabola is fitted where it comes nearest to that, and is rough. In the coupling, a split-off band counts by its Boltzmann factor at 300 K, or is left out if it's over 0.04 eV away and flat in some direction. A polaron's mass is the conductivity mass times the factor that Feynman's whole solution gives for the ellipsoid that best fits its band."]}, "run_times": {"this_property": ["r²SCAN DFPT Γ-point phonons, permittivity and Born charges with their ground state (28 atoms, 24 k-points, further k-points of its own for the field's response): 88 s on 16 vCPUs (AMD EPYC).", "r²SCAN single point with band energies, 2 runs (28 atoms, 24 k-points): 27 s (bands at 56 k-points) and 41 s (bands at 98 k-points) on 16 vCPUs (AMD EPYC).", "Together these used 42 vCPU-minutes."]}}